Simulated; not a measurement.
{"formula": "AmCdBi2", "space_group": "I4/mmm", "property": "plasma frequency and Fermi velocity", "method": {"name": "r²SCAN+rVV10", "program": "The DFT code and BoltzTraP2 26.3.1", "known_error": "In our tests on 28 metals, its plasma frequencies missed the measured ones by 13% in the median and were mostly too high, most of all in the magnets Fe and FeSn, at 1.7 and 2.6 times the measured."}, "notes": ["BoltzTraP2 interpolated the bands from 2175 irreducible k-points. The sums over the Fermi surface are at 300 K, without spin–orbit coupling. The plasma frequency is Drude's, unscreened. All electrons are taken to have one mean free path λ, which isn't calculated. Correlations that make electrons heavier are left out.", "In reality an actinide's 5f bands are much changed by spin–orbit coupling and by correlation, which are left out, so these figures are only a rough guide wherever those bands reach the Fermi level.", "These are the figures of the magnetic order that is given, and can change much with that order.", "The remaining notes are on the crystal's structure and ground state.", "One compound that might be among its lowest competing phases, Am₂₁Cd₄Bi₁₈ (structure by analogy, space group C2/m, with 86 atoms in its primitive cell), went uncalculated, so the energy above the hull may be too low.", "Rough estimates, from structures that learned potentials relaxed, put some other structures of this formula higher, and DFT didn't calculate them.", "Nearly all the compounds of Am from which the hull is built are copies of like elements' compounds, so a missing competing phase is likelier than usual.", "A partly filled 5f shell has several states in r²SCAN, and a calculation can end in one that is up to 0.1 eV per atom above the lowest, with another gap and another ranking of the magnetic orders. In our tests, r²SCAN's volumes for metals with moments on americium ran from 4 to 15% too large. In our tests against measurement, r²SCAN bound trivalent americium too weakly, by about 0.8 eV for each Am atom, and tetravalent by 0.4. So it can make americium divalent where it really isn't.", "The ground state's moments on americium are the spins alone, without the orbital moments that spin–orbit coupling brings. In trivalent americium, the usual kind, the orbital moment cancels the spin, so americium may really have no moment.", "DFT can miss strong correlation in the 5f bands of americium, so the real states at the Fermi level may be quite different.", "r²SCAN+rVV10 can give a metal moments that are too large, or that the real one lacks, and can choose the wrong order."], "values": {"plasma_frequency_eV": 2.87, "rms_fermi_velocity_1e5_m_per_s": 4.6, "resistivity_times_mean_free_path_1e-16_ohm_m2": 33.2, "lowest_plasma_frequency_eV": 1.28, "highest_plasma_frequency_eV": 3.39, "resistivity_times_mean_free_path_along_best_axis_1e-16_ohm_m2": 25.2, "resistivity_times_mean_free_path_along_worst_axis_1e-16_ohm_m2": 92.8}, "structure": {"cell": {"a": 4.615, "c": 21.306}, "sites": [["Am", "4e", 0, 0, 0.1168], ["Cd", "4d", 0, 0.5, 0.25], ["Bi", "4c", 0, 0.5, 0], ["Bi", "4e", 0, 0, 0.3457]], "relaxed_in": "r²SCAN+rVV10", "starting_structure": "a calculated one, made by putting other elements into a structure from the Materials Project or the Crystallography Open Database, with its cell estimated from like compounds, by learned potentials and a fit to DFT's volumes"}, "ground_state": {"method": "r²SCAN+rVV10", "program": "dft", "energy_above_hull_meV_per_atom": 0, "magnetic_order": "antiferromagnetic"}, "notes_on_the_results": {"notes": ["The plasma frequency is 3.39 eV in the ab plane and 1.28 along c, with a root mean square of 2.87. On their own k-mesh, these sums have 0.42 states per eV and atom at the Fermi level.", "The resistivity times λ is 25.2 × 10⁻¹⁶ Ω m² in the ab plane and 92.8 along c, with a harmonic mean of 33.2."]}, "run_times": {"this_property": ["r²SCAN+rVV10 single point with band energies, 15 runs (16 atoms, 256 k-points, spin-polarised): from 1.7 min (bands at 30 k-points) to 42 min (bands at 320 k-points) on 16 vCPUs (Intel Xeon), summing to 2.9 h.", "BoltzTraP2, band interpolation and Boltzmann transport, 6 runs (16 atoms): from 8 s (16 bands, 128 irreducible k-points) to 44 s (18 bands, 2,175 irreducible k-points) on 4 vCPUs (AMD EPYC), summing to 98 s.", "Together these used 46 vCPU-hours."]}}